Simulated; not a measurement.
{"formula": "TlTaV2O8", "space_group": "Pnma", "property": "Bader charges", "method": {"name": "r²SCAN, with Bader's analysis of the density", "program": "our DFT code", "known_error": "In our tests on over 100 crystals, our DFT code's and VASP's mean charges of an element differed by 0.01 e in the median, and by about 0.3 e at most, in perchlorates, where our DFT code's match a calculation with all the electrons."}, "notes": ["Sites are numbered by element in the order of the structure's list, and are given only where an element's atoms differ by 0.05 e or more.", "A Bader charge is not an oxidation state: in a salt it's usually smaller, and in an alloy it also counts how the atoms share the space.", "Our own script averages the atoms' charges, and gives any maximum of the density on a bond between two like atoms of a non-metal or metalloid to those atoms.", "The values leave out spin–orbit coupling.", "The remaining notes are on the crystal's structure and ground state.", "In our tests on thirteen oxides of pentavalent V, the gap in r²SCAN was from 13% narrower than the measured one to 30% wider, and more often wider."], "structure": {"cell": {"a": 15.009, "b": 5.601, "c": 8.978}, "sites": [["Tl", "4c", 0.0967, 0.25, 0.061], ["Ta", "4c", 0.1588, 0.25, 0.5043], ["V", "4c", 0.3383, 0.25, 0.2537], ["V", "4c", 0.4386, 0.25, 0.8152], ["O", "4c", 0.0357, 0.25, 0.5829], ["O", "4c", 0.2798, 0.25, 0.4225], ["O", "4c", 0.4441, 0.25, 0.2869], ["O", "4c", 0.4592, 0.25, 0.6365], ["O", "8d", 0.1233, 0.0045, 0.3572], ["O", "8d", 0.1898, 0.0013, 0.6501]], "relaxed_in": "r²SCAN", "starting_structure": "a calculated one from the Materials Project"}, "values": {"mean_charges_e": {"Tl": 0.87, "Ta": 3.1, "V": 2.29, "O": -1.07}, "charges_of_unlike_sites_e": {"O1": -1.1, "O2": -1.13, "O3": -0.89, "O4": -0.94, "O5": -1.13, "O6": -1.12}, "mean_basin_volumes_Å3": {"Tl": 30.8, "Ta": 9.0, "V": 7.6, "O": 16.5}}, "ground_state": {"method": "r²SCAN", "program": "our DFT code", "energy_above_hull_meV_per_atom": 0, "magnetic_order": "none"}, "run_times": {"this_property": ["Our DFT code, r²SCAN single point with Bader charges (48 atoms, 60 k-points): 43 s on 16 vCPUs (AMD EPYC)."]}}